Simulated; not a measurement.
{"formula": "Ba3PdGa3", "space_group": "Cmcm", "property": "optical response and colour of a metal", "method": {"name": "r²SCAN", "program": "dft", "known_error": "In our tests on 21 metals, its reflectance near 633 nm missed the measured one by 4 percentage points in the median, but by 19 to 28 in copper, TiN and AuAl₂, and in an earlier test by 38 in VN."}, "notes": ["The spectrum is that of independent particles, without local fields or spin–orbit coupling. The free electrons' damping isn't calculated, but taken as 0.1 eV. The transitions between bands are smeared by 0.1 eV, and their lifetimes, which would smooth peaks and dips, are left out.", "A reflectance is a flat surface's at normal incidence, and the colour is that of its mirror reflection in daylight. They and ε are means over polarisations. The film is free-standing and has that mean ε, and the sunlight is AM1.5G. The sphere is far smaller than the wavelength, and a value for a range is a mean over photon energy.", "The lowest plasmon is taken as the first energy at which ε₁ rises through zero with an ε₂ under 2, or under 5 if that zero is sharp. The strongest peak of energy loss can lie far higher. Over 8 eV ε₁ often grazes zero, so the plasmon can be many eV wide, and another zero could have counted. Its energy hasn't been tested against measurement."], "values": {"unscreened_plasma_energy_of_free_electrons_eV": 2.3, "least_unscreened_plasma_energy_over_polarisations_eV": 1.9, "polarisation_of_plasmon_and_onset": "along c", "lowest_plasmon_eV": 9.69, "interband_onset_eV": null, "reflectance_percent": {"450 nm": 46, "550 nm": 50, "633 nm": 47, "650 nm": 47}, "permittivity_at_633_nm": {"ε1": 2.3, "ε2": 15}, "interband_ε2": {"0.5 eV": 44, "0.75 eV": 29, "1 eV": 24, "1.25 eV": 19, "1.5 eV": 19, "2 eV": 15, "3 eV": 12, "5 eV": 4.7}, "colour_CIELAB": {"L*": 75, "a*": -2, "b*": 2, "C*": 3}, "sunlight_absorbed_by_an_opaque_piece_percent": 49, "daylight_through_a_10_nm_film_percent": 30, "width_of_hyperbolic_range_eV": 0.0, "absorption_of_a_small_sphere_in_water_um2_per_um3": {"400 to 700 nm": 18, "700 to 1350 nm": 6.5}, "mean_interband_ε2_from_800_to_2500_nm": 25}, "structure": {"cell": {"a": 4.882, "b": 11.914, "c": 14.321}, "sites": [["Ba", "4c", 0, 0.0552, 0.25], ["Ba", "8f", 0, 0.2298, 0.5988], ["Pd", "4a", 0, 0, 0], ["Ga", "4c", 0, 0.3542, 0.25], ["Ga", "8f", 0, 0.4732, 0.0836]], "relaxed_in": "r²SCAN", "starting_structure": "a calculated one from the Alexandria database"}, "ground_state": {"method": "r²SCAN", "program": "dft", "energy_above_hull_meV_per_atom": 92, "magnetic_order": "none"}, "notes_on_the_results": {"notes": ["The free electrons' plasma energy is 2.30 eV (2.1 along a, 1.9 along b and 2.8 along c). The plasmon is given for light polarised along c, where the crystal conducts best. That polarisation's ε₁ first rises through zero at 0.96 eV, but with an ε₂ of 34 that is too damped to count as a plasmon. The lowest zero that is sharp, or has little loss, is the plasmon at 9.69 eV.", "For light polarised along c, the ε₂ of the transitions between bands is already over 1 at 0.3 eV, the lowest energy that is looked at, so no onset is given. A clear window, in which it stays under 1 just above the plasmon, is looked for only where the plasmon lies under 5 eV.", "At 633 nm, by axis, ε is 2.9 + 12i along a, 5.6 + 18i along b and −1.7 + 15i along c. Depending on the polarisation, it reflects 41% along a, 48% along b and 51% along c, a contrast of 10 points.", "The absorption of a small sphere of it in water has no strong, clear peak between 0.5 and 5 eV, but rises to 110 μm² per μm³ by 5 eV. The sphere's plasmon needs ε₁ near −3.5 and a small ε₂.", "From 0.97 eV to 3.16 eV, ε₁ is negative for one polarisation and positive for another, and that is the widest of several such stretches. But to count as hyperbolic it has to be larger in size than ε₂ in both, and no such range is 0.05 eV wide. Within that stretch it comes nearest at 1.72 eV, where ε is 1.2 + 16i along a, 6.6 + 16i along b and −6.0 + 18i along c."]}, "run_times": {"this_property": ["r²SCAN single point with independent-particle optics (14 atoms, 180 k-points, 241 bands, k·p interpolation between the k-points): 2.3 min on 16 vCPUs (Intel Xeon)."]}}